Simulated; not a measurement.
{"formula": "KTl3Pu2Se6", "space_group": "C2/m", "property": "Bader charges", "method": {"name": "r²SCAN+rVV10, with Bader's analysis of the density", "program": "our DFT code", "known_error": "In our tests on over 100 crystals, our DFT code's and VASP's mean charges of an element differed by 0.01 e in the median, and by about 0.3 e at most, in perchlorates, where our DFT code's match a calculation with all the electrons."}, "notes": ["Sites are numbered by element in the order of the structure's list, and are given only where an element's atoms differ by 0.05 e or more.", "A Bader charge is not an oxidation state: in a salt it's usually smaller, and in an alloy it also counts how the atoms share the space.", "Our own script averages the atoms' charges, and gives any maximum of the density on a bond between two like atoms of a non-metal or metalloid to those atoms.", "The values leave out spin–orbit coupling.", "The remaining notes are on the crystal's structure and ground state.", "A partly filled 5f shell has several states in r²SCAN, and a calculation can end in one that is up to 0.1 eV per atom above the lowest, with another gap and another ranking of the magnetic orders.", "r²SCAN puts the filled 5f levels of plutonium too high and the empty ones too low, so the real gap may be much wider than r²SCAN's.", "r²SCAN+rVV10 can choose the wrong magnetic order, or give one to a crystal that really has none."], "caution": "The crystal's structure or ground state is in some doubt; see the notes after the results.", "values": {"mean_charges_e": {"K": 0.79, "Tl": 0.57, "Pu": 1.78, "Se": -1.01}, "charges_of_unlike_sites_e": {"Se1": -1.05, "Se2": -1.03, "Se3": -0.94}, "mean_basin_volumes_Å3": {"K": 20.8, "Tl": 31.2, "Pu": 20.7, "Se": 34.2}}, "structure": {"cell": {"a": 19.442, "b": 4.275, "c": 8.978, "beta": 104.54}, "sites": [["K", "2a", 0, 0, 0], ["Tl", "2c", 0, 0, 0.5], ["Tl", "4i", 0.3429, 0, 0.1704], ["Pu", "4i", 0.3284, 0, 0.6687], ["Se", "4i", 0.1769, 0, 0.1229], ["Se", "4i", 0.1758, 0, 0.5547], ["Se", "4i", 0.4716, 0, 0.7248]], "relaxed_in": "r²SCAN+rVV10", "starting_structure": "a calculated one from the Alexandria database"}, "ground_state": {"method": "r²SCAN+rVV10", "program": "our DFT code", "energy_above_hull_meV_per_atom": 49, "magnetic_order": "antiferromagnetic"}, "notes_on_the_results": {"notes": ["The remaining notes are on the crystal's structure and ground state.", "The ground state's moments on plutonium are the spins alone, without the orbital moments that spin–orbit coupling brings. The real moments on plutonium, and their order, may be quite different, or they may vanish.", "The ground state's band edges weren't searched for again with spin–orbit coupling, so its gap with that may be too wide."]}, "run_times": {"this_property": ["Our DFT code, r²SCAN+rVV10 single point with Bader charges (24 atoms, 144 k-points, spin-polarised): 8.7 min on 16 vCPUs (Intel Xeon)."]}}